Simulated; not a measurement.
{"formula": "HfTiSbAs", "space_group": "P6_3mc", "property": "Mössbauer parameters", "of": {"nucleus": "121Sb"}, "method": {"name": "r²SCAN", "program": "dft", "known_error": "In our tests its isomer shifts missed 16 measured ones by 0.5 mm/s on average, and its quadrupole couplings missed 83 measured ones of various elements, three of them Sb's, by 10% in the median."}, "notes": ["The parameters are for atoms at rest. Velocities are for the γ ray of 37.13 keV. The coupling is eQVzz, for the ground level's tabulated quadrupole moment Q of −543 mb (Stone, IAEA, INDC(NDS)-0833, 2021).", "The isomer shift is against InSb, from the density at the nucleus by a straight line that is fitted to the measured shifts of 16 sites. In our tests that line put InSb itself at +0.47 mm/s, and not at zero. How well it ranks similar crystals hasn't been tested.", "Spin–orbit coupling is left out, which can move the gradients at and beside Hf and Sb. In our tests it moved some heavy elements' by next to nothing, and Bi's in Bi₂Se₃ by over half."], "values": {"sites": {"Sb": {"isomer_shift_mm_per_s": 1.39, "quadrupole_coupling_mm_per_s": 1.84, "Vzz_1e21_V_per_m2": -4.19, "asymmetry": 0, "Vzz_axis": "along c"}}}, "structure": {"cell": {"a": 3.829, "c": 12.86}, "sites": [["Hf", "2b", "1/3", "2/3", 0], ["Ti", "2b", "1/3", "2/3", 0.2859], ["Sb", "2b", "1/3", "2/3", 0.6485], ["As", "2a", 0, 0, 0.3859]], "relaxed_in": "r²SCAN", "starting_structure": "a calculated one from the Open Quantum Materials Database"}, "ground_state": {"method": "r²SCAN", "program": "dft", "energy_above_hull_meV_per_atom": 0, "magnetic_order": "none"}, "notes_on_the_results": {"notes": ["By Löwdin's projections, Sb's valence shell holds 1.55 s and 3.75 p electrons, of which the p orbital along the axis of Vzz holds 1.29 electrons, and the two across it 1.23 each on average. These counts move charge from anions to cations, so they compare only between sites with like neighbours, and to about 0.03 electron. In our tests an imbalance of under 0.2 electron followed the gradient poorly. In a few test crystals an s electron was worth about −19 mm/s of shift, and a p electron +1."]}, "run_times": {"this_property": ["r²SCAN single point with electric field gradients (8 atoms, 3,087 k-points): 20 s on 16 vCPUs (AMD EPYC).", "r²SCAN single point with electric field gradients (8 atoms, 1,445 k-points): 36 s on 4 vCPUs (AMD EPYC).", "r²SCAN single point (8 atoms, 676 k-points): 43 s on 4 vCPUs (AMD EPYC).", "Together these used 11 vCPU-minutes."]}}